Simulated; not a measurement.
{"formula": "Hf2Rh5P", "space_group": "Pbam", "property": "relaxed structure and formation energy", "method": {"name": "r²SCAN", "program": "dft", "known_error": "On alloys and other crystals with few anions or none in our tests, it missed measured formation enthalpies by 0.05 eV per atom and volumes by 1.5% on average. Its competing phases and elements may have used any of our builds. Put on one zero, their energies agreed within 0.13 meV per atom in nine of ten, but about one magnetic run in fifty ended in another state."}, "notes": ["The values with spin–orbit coupling rest on a further run, with no atom moved. All the others leave it out.", "The hull is built from a list of measured and predicted phases of these elements, in the same method. Most of those were relaxed by a learned potential and then loosely by DFT, which in a few left the potential's cell as it was.", "In our tests the cohesive energies of 22 transition metals missed by 0.4 eV per atom on average, and a compound carries its elements' errors in proportion.", "A label such as Rh1 counts that element's sites, in the structure's order.", "The formation energy is relative to hcp Hf, fcc Rh and black P (measured enthalpies usually start from red P or else from white P, which lies higher).", "Our list of phases has no other structure of this formula, so none was compared."], "caution": "Some of these results are doubtful; see the notes after them.", "structure": {"cell": {"a": 5.565, "b": 10.717, "c": 3.963}, "sites": [["Hf", "4g", 0.1717, 0.1426, 0], ["Rh", "2b", 0, 0, 0.5], ["Rh", "4g", 0.1784, 0.3993, 0], ["Rh", "4h", 0.0711, 0.7393, 0.5], ["P", "2d", 0, 0.5, 0.5]], "relaxed_in": "r²SCAN", "before_relaxation": {"source": "a guess, made by putting other elements into a known structure and scaling its cell", "space_group": "Pbam", "cell": {"a": 5.456, "b": 10.701, "c": 3.984}, "sites": [["Hf", "4g", 0.1749, 0.1456, 0], ["Rh", "2b", 0, 0, 0.5], ["Rh", "4g", 0.21, 0.3837, 0], ["Rh", "4h", 0.0578, 0.7471, 0.5], ["P", "2d", 0, 0.5, 0.5]]}}, "values": {"formation_energy_eV_per_atom": -0.948, "energy_above_hull_meV_per_atom": 1, "cohesive_energy_eV_per_atom": 6.36, "band_gap_eV": 0.0, "states_at_fermi_level_per_eV_per_atom": 0.06, "unenhanced_sommerfeld_coefficient_mJ_per_K2_per_mol_of_atoms": 0.15, "density_g_per_cm3": 12.68, "volume_Å3_per_atom": 14.77, "magnetic_order": "none", "formation_energy_with_spin_orbit_eV_per_atom": -0.948, "band_gap_with_spin_orbit_eV": 0.0, "states_at_fermi_level_with_spin_orbit_per_eV_per_atom": 0.06, "dimensions_of_bonding": 3, "is_polar": false, "nearest_neighbours_Å": {"Rh–P": 2.46, "Hf–Rh": 2.65}, "neighbours": {"Hf": "10 Rh at 2.65 to 2.86 Å and 2 P at 3.10 Å", "Rh1": "4 Hf at 2.68 Å, 2 P at 2.78 Å and 6 Rh (2 at 2.82 and 4 at 2.88 Å)", "Rh2": "2 P at 2.46 Å (107° apart), 4 Hf at 2.74 to 2.86 Å and 7 Rh at 2.84 to 2.97 Å", "Rh3": "1 P at 2.59 Å, 4 Hf (2 at 2.65 and 2 at 2.71 Å) and 7 Rh at 2.79 to 2.97 Å", "P": "8 Rh (4 at 2.46, 2 at 2.59 and 2 at 2.78 Å) and 4 Hf at 3.10 Å [distorted PRh₈Hf₄ cuboctahedron]"}, "shortest_distances_of_other_pairs_Å": {"Hf–Hf": 3.6}, "lowest_mixture_of_other_formulas": [{"formula": "Hf4Rh12P", "space_group": "Im-3m", "share_of_atoms": 0.759, "formation_energy_eV_per_atom": -0.848, "structure_is_by_analogy": true}, {"formula": "HfRhP", "space_group": "Pnma", "share_of_atoms": 0.214, "formation_energy_eV_per_atom": -1.32, "structure_is_by_analogy": true}, {"formula": "Rh2P", "space_group": "Fm-3m", "share_of_atoms": 0.027, "formation_energy_eV_per_atom": -0.844, "structure_is_from": "the Materials Project"}], "energy_above_that_mixture_meV_per_atom": 1}, "notes_on_the_results": {"notes": ["DFT reaches this structure both by itself and after a learned potential has taken the relaxation's first steps. No distortion of lower symmetry was looked for, except any that an order of spins or orbitals brings, so the crystal may be unstable against one.", "The states at the Fermi level are averaged over about 0.1 eV. Its bands overlap so little that this average may be what gives it most of them, so they and the Sommerfeld coefficient are only rough.", "No lower state came from starting with parallel spins.", "It has no gap, as the valence and conduction bands overlap, by at least 0.17 eV.", "With spin–orbit coupling it has no gap, as the valence and conduction bands overlap by at least 0.15 eV. Without it there is none, as they overlap by at least 0.17 eV. The two overlaps come from different k-points, so a change in them needn't all be the coupling's.", "Its bands, in r²SCAN, touch or overlap only slightly, and that functional can close a real gap."]}, "run_times": {"relaxation_and_ground_state": ["The learned potential PET-MAD, first guess at the structure, which DFT may not use (16 atoms): 12 s on 4 vCPUs (AMD EPYC).", "r²SCAN single point, 4 runs (16 atoms): from 29 s (140 k-points, light settings) to 54 s (192 k-points) on 4 vCPUs (Intel Xeon), summing to 2.5 min.", "r²SCAN single point, 3 runs (16 atoms): from 21 s (140 k-points, spin-polarised, light settings) to 25 s (378 k-points) on 16 vCPUs, summing to 69 s.", "r²SCAN relaxation, 2 runs (16 atoms, 6 steps): 14 s (64 k-points) and 17 s (80 k-points) on 16 vCPUs (Intel Xeon).", "r²SCAN single point with band energies, 4 runs (16 atoms, 192 k-points): from 11 s (bands at 27 k-points) to 45 s (bands at 551 k-points) on 16 vCPUs (Intel Xeon), summing to 1.9 min.", "r²SCAN single point with density of states (16 atoms, 108 k-points, 864-point k-mesh for the density of states): 27 s on 16 vCPUs (Intel Xeon).", "r²SCAN+SOC single point with density of states (16 atoms, 108 k-points, 864-point k-mesh for the density of states): 1.8 min on 16 vCPUs (Intel Xeon).", "r²SCAN+SOC single point with band energies (16 atoms, 108 k-points, bands at 15 k-points): 48 s on 16 vCPUs (Intel Xeon).", "Together these used 1.9 vCPU-hours."]}}